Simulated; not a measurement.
{"formula": "Rh2IrGa4", "space_group": "Cmmm", "property": "Bader charges", "method": {"name": "r²SCAN, with Bader's analysis of the density", "program": "our DFT code", "known_error": "In our tests on over 100 crystals, our DFT code's and VASP's mean charges of an element differed by 0.01 e in the median, and by about 0.3 e at most, in perchlorates, where our DFT code's match a calculation with all the electrons."}, "notes": ["A Bader charge is not an oxidation state: in a salt it's usually smaller, and in an alloy it also counts how the atoms share the space.", "Our own script averages the atoms' charges, and gives any maximum of the density on a bond between two like atoms of a non-metal or metalloid to those atoms.", "Electrons between the atoms, as in an electride, count as an atom's unless the density has a maximum there.", "The values leave out spin–orbit coupling."], "structure": {"cell": {"a": 5.778, "b": 8.548, "c": 4.234}, "sites": [["Rh", "4i", 0, 0.2616, 0], ["Ir", "2c", 0.5, 0, 0.5], ["Ga", "4f", 0.25, 0.25, 0.5], ["Ga", "4g", 0.226, 0, 0]], "relaxed_in": "r²SCAN", "starting_structure": "a calculated one from the Alexandria database"}, "values": {"mean_charges_e": {"Rh": -0.72, "Ir": -1.11, "Ga": 0.64}, "mean_basin_volumes_Å3": {"Rh": 17.0, "Ir": 20.4, "Ga": 12.6}}, "ground_state": {"method": "r²SCAN", "program": "our DFT code", "energy_above_hull_meV_per_atom": 55, "magnetic_order": "none"}, "run_times": {"this_property": ["Our DFT code, r²SCAN single point with Bader charges (7 atoms, 768 k-points): 26 s on 4 vCPUs (AMD EPYC)."]}}